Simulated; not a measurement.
{"formula": "La5Sb", "space_group": "Cmmm", "property": "magnetic moments under pressure", "method": {"name": "r²SCAN, from cells of slightly less and more volume with the shape and atoms relaxed, at 0 K", "program": "dft", "known_error": "In our tests of r²SCAN on three strongly magnetic metals, the net moment's fall with pressure was within 12% of the measured one in two of them, but three times too small in YFe₂, and in 29 crystals whose d ln m/d ln V was 1 or more, another meta-GGA found no magnetic order in half, and typically differed by a factor of two in the rest."}, "notes": ["The values leave out spin–orbit coupling."], "caution": "The crystal's structure or ground state is in some doubt; see the notes after the results.", "structure": {"cell": {"a": 4.973, "b": 16.326, "c": 4.99}, "sites": [["La", "2a", 0, 0, 0], ["La", "4i", 0, 0.3454, 0], ["La", "4j", 0, 0.1575, 0.5], ["Sb", "2c", 0.5, 0, 0.5]], "relaxed_in": "r²SCAN", "starting_structure": "a calculated one from the Alexandria database"}, "values": {"log_moment_slope_with_log_volume": 21.4, "hydrostatic_bulk_modulus_GPa": 37.3}, "ground_state": {"method": "r²SCAN", "program": "dft", "energy_above_hull_meV_per_atom": 112, "magnetic_order": "ferromagnetic", "kind_of_order_is_decided_in_this_method": false}, "notes_on_the_results": {"notes": ["With 2% less and more volume (steps of 0.02 in ln V), and the shape and atoms relaxed, in the same magnetic order, the pressure changes by +0.77 and −0.72 GPa, which is a bulk modulus of 37.3 GPa. Each 1% of volume changes a by 0.36%, b by 0.32% and c by 0.32%.", "The integral of the spin density's size, which is 0.10 μB per atom, changes by −48.65% when squeezed and by +36.96% when stretched, so d ln m/d ln V is 21.40. The net moment changes by −0.125 and +0.114 μB per formula unit.", "The remaining notes are on the crystal's structure and ground state.", "The magnetic order is undecided, since the lowest states are too close to rank with confidence. DFT often gives a metal weak moments that the real one lacks, so this one's may not be real."]}, "run_times": {"this_property": ["r²SCAN relaxation in a fixed cell, 6 runs (6 atoms, 400 k-points, spin-polarised): from 38 s (1 step) to 1.8 min (3 steps) on 16 vCPUs (Intel Xeon), summing to 7.3 min."]}}